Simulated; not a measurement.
{"formula": "Na3Sc3RuO8", "space_group": "R-3m", "property": "electric field gradients and quadrupole couplings", "method": {"name": "r²SCAN", "program": "dft", "known_error": "In our tests on 74 crystals, none a known magnet or with a U, 83 quadrupole couplings lay typically 10% from the measured ones, but small ones can be far off, and in four salts with nearly degenerate d orbitals Fe's Mössbauer splittings were mostly 1.6 to 3 times too large."}, "notes": ["The gradients are for atoms at rest. Vzz is the tensor's principal value of largest size. A coupling is the size of eQVzz/h, for the isotope's tabulated quadrupole moment Q (Stone, IAEA, INDC(NDS)-0833, 2021). A site's number counts its element's sites in the structure's order.", "The remaining notes are on the crystal's structure and ground state.", "r²SCAN can choose the wrong magnetic order, or give one to a crystal that really has none."], "caution": "Some of these results are doubtful; see the notes after them.", "structure": {"cell": {"a": 6.248, "c": 16.269}, "sites": [["Na", "9d", 0.5, 0, 0.5], ["Sc", "9e", 0.5, 0, 0], ["Ru", "3a", 0, 0, 0], ["O", "6c", 0, 0, 0.266], ["O", "18h", 0.1599, 0.8401, 0.0654]], "relaxed_in": "r²SCAN", "starting_structure": "a calculated one from the Alexandria database"}, "values": {"sites": {"Na": {"Vzz_1e21_V_per_m2": -0.85, "asymmetry": 0.18, "isotope": "23Na", "quadrupole_coupling_size_MHz": 2.15, "highest_NQR_line_MHz": 1.08}, "Sc": {"Vzz_1e21_V_per_m2": 3.38, "asymmetry": 0.21, "isotope": "45Sc", "quadrupole_coupling_size_MHz": 18.0, "highest_NQR_line_MHz": 3.83}, "Ru": {"Vzz_1e21_V_per_m2": 17.3, "asymmetry": 0.85, "isotope": "101Ru", "quadrupole_coupling_size_MHz": 193, "highest_NQR_line_MHz": 52.3}, "O1": {"Vzz_1e21_V_per_m2": 0.5, "asymmetry": 0.74, "isotope": "17O", "quadrupole_coupling_size_MHz": 0.311, "highest_NQR_line_MHz": 0.086}, "O2": {"Vzz_1e21_V_per_m2": 6.78, "asymmetry": 0.37, "isotope": "17O", "quadrupole_coupling_size_MHz": 4.2, "highest_NQR_line_MHz": 1.23}}}, "ground_state": {"method": "r²SCAN", "program": "dft", "energy_above_hull_meV_per_atom": 22, "magnetic_order": "antiferromagnetic"}, "notes_on_the_results": {"notes": ["The gradients are those of the magnetic state, whose order, uneven filling of the orbitals or slight distortion can give a site a gradient or an asymmetry that the structure's symmetry forbids. Where it makes a site's atoms differ, the largest is given. Vzz runs from +3.27 to +3.38 at Sc and from +5.42 to +6.78 at O2. An NQR line leaves out the hyperfine field of that order, which would split it.", "Where the asymmetry is near 1, Vzz's sign and axis say little.", "The remaining notes are on the crystal's structure and ground state.", "In its magnetic order, a distortion strains the crystal by up to 0.4% and shifts atoms by up to 0.03 Å, which is averaged out in the structure that is given.", "Without a U, the gap in r²SCAN of a compound with moments on an open d shell can be several times too narrow.", "The ground state leaves out spin–orbit coupling, which is strong on Ru, and can change or remove the moments, and with them the order and any gap."]}, "run_times": {"this_property": ["r²SCAN single point with electric field gradients (30 atoms, 96 k-points, spin-polarised): 27 s on 16 vCPUs (Intel Xeon)."]}}